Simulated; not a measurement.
{"formula": "Mg2HfRh4Ga", "space_group": "P4/mmm", "property": "optical response and colour of a metal", "method": {"name": "r²SCAN", "program": "dft", "known_error": "In our tests on 21 metals, its reflectance near 633 nm missed the measured one by 4 percentage points in the median, but by 19 to 28 in copper, TiN and AuAl₂, and in an earlier test by 38 in VN."}, "notes": ["The spectrum is that of independent particles, without local fields or spin–orbit coupling. The free electrons' damping isn't calculated, but taken as 0.1 eV. The transitions between bands are smeared by 0.1 eV, and their lifetimes, which would smooth peaks and dips, are left out.", "A reflectance is a flat surface's at normal incidence, and the colour is that of its mirror reflection in daylight. They and ε are means over polarisations. The film is free-standing and has that mean ε, and the sunlight is AM1.5G. The sphere is far smaller than the wavelength, and a value for a range is a mean over photon energy.", "The lowest plasmon is taken as the first energy at which ε₁ rises through zero with an ε₂ under 2, or under 5 if that zero is sharp. The strongest peak of energy loss can lie far higher. Over 8 eV ε₁ often grazes zero, so the plasmon can be many eV wide, and another zero could have counted. Its energy hasn't been tested against measurement."], "structure": {"cell": {"a": 4.368, "c": 6.226}, "sites": [["Mg", "1a", 0, 0, 0], ["Mg", "1d", 0.5, 0.5, 0.5], ["Hf", "1b", 0, 0, 0.5], ["Rh", "4i", 0, 0.5, 0.2409], ["Ga", "1c", 0.5, 0.5, 0]], "relaxed_in": "r²SCAN", "starting_structure": "a calculated one from the Open Quantum Materials Database"}, "values": {"unscreened_plasma_energy_of_free_electrons_eV": 4.12, "least_unscreened_plasma_energy_over_polarisations_eV": 3.99, "polarisation_of_plasmon_and_onset": "none, as they are those of the mean ε", "lowest_plasmon_eV": 16.46, "interband_onset_eV": null, "reflectance_percent": {"450 nm": 50, "550 nm": 51, "633 nm": 53, "650 nm": 53}, "permittivity_at_633_nm": {"ε1": 1.4, "ε2": 20}, "interband_ε2": {"0.5 eV": 26, "0.75 eV": 28, "1 eV": 30, "1.25 eV": 29, "1.5 eV": 23, "2 eV": 19, "3 eV": 12, "5 eV": 9.5}, "colour_CIELAB": {"L*": 77, "a*": 1, "b*": 2, "C*": 2}, "sunlight_absorbed_by_an_opaque_piece_percent": 45, "daylight_through_a_10_nm_film_percent": 25, "width_of_hyperbolic_range_eV": 0.0, "absorption_of_a_small_sphere_in_water_um2_per_um3": {"400 to 700 nm": 16, "700 to 1350 nm": 5.5}, "mean_interband_ε2_from_800_to_2500_nm": 27}, "ground_state": {"method": "r²SCAN", "program": "dft", "energy_above_hull_meV_per_atom": 0, "magnetic_order": "none"}, "notes_on_the_results": {"notes": ["The free electrons' plasma energy is 4.12 eV (4.0 across c and 4.4 along c). The mean ε₁ first rises through zero at 0.77 eV, but with an ε₂ of 32 that is too damped to count as a plasmon. The lowest zero that is sharp, or has little loss, is the plasmon at 16.46 eV.", "Up to 8 eV, the mean ε₂ of the transitions between bands has a local peak of 30 at 1.0 eV. It is already over 1 at 0.3 eV, the lowest energy that is looked at, so no onset is given. A clear window, in which it stays under 1 just above the plasmon, is looked for only where the plasmon lies under 5 eV.", "At 633 nm, by axis, ε is −2.0 + 22i across c and 8.3 + 17i along c. Depending on the polarisation, it reflects 57% across c and 45% along c, a contrast of 11 points by the unrounded values.", "The absorption of a small sphere of it in water has no strong, clear peak between 0.5 and 5 eV, but rises to 46 μm² per μm³ by 5 eV. The sphere's plasmon needs ε₁ near −3.5 and a small ε₂.", "From 1.82 eV to 2.39 eV, ε₁ is negative for one polarisation and positive for another, and that is the widest of several such stretches. But to count as hyperbolic it has to be larger in size than ε₂ in both, and no such range is 0.05 eV wide. Within that stretch it comes nearest at 2.12 eV, where ε is −2.6 + 18i across c and 8.8 + 19i along c."]}, "run_times": {"this_property": ["r²SCAN single point with independent-particle optics (8 atoms, 490 k-points, 62 empty bands, k·p interpolation between the k-points): 31 min on 4 vCPUs (AMD EPYC)."]}}